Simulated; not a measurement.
{"formula": "BaIr2Cu", "space_group": "R3m", "property": "plasma frequency and Fermi velocity", "method": {"name": "r²SCAN", "program": "The DFT code and BoltzTraP2 26.3.1", "known_error": "In our tests on 28 metals, its plasma frequencies missed the measured ones by 13% in the median and were mostly too high, most of all in the magnets Fe and FeSn, at 1.7 and 2.6 times the measured."}, "notes": ["BoltzTraP2 interpolated the bands from 264 irreducible k-points. The sums over the Fermi surface are at 300 K, without spin–orbit coupling. The plasma frequency is Drude's, unscreened. All electrons are taken to have one mean free path λ, which isn't calculated. Correlations that make electrons heavier are left out.", "These are the figures of the magnetic order that is given, and can change much with that order.", "The remaining notes are on the crystal's structure and ground state.", "The magnetic orders were compared without spin–orbit coupling, which is strong on Ir, and can change which is lowest.", "r²SCAN can give a metal moments that are too large, or that the real one lacks, and can choose the wrong order."], "caution": "The crystal's structure or ground state is in some doubt; see the notes after the results.", "values": {"plasma_frequency_eV": 4.35, "rms_fermi_velocity_1e5_m_per_s": 5.82, "resistivity_times_mean_free_path_1e-16_ohm_m2": 18.1, "lowest_plasma_frequency_eV": 1.42, "highest_plasma_frequency_eV": 5.23, "resistivity_times_mean_free_path_along_best_axis_1e-16_ohm_m2": 12.5, "resistivity_times_mean_free_path_along_worst_axis_1e-16_ohm_m2": 167, "spin_polarisation_of_current_percent": 11}, "structure": {"cell": {"a": 4.368, "c": 16.655}, "sites": [["Ba", "3a", 0, 0, 0], ["Ir", "3a", 0, 0, 0.1844], ["Ir", "3a", 0, 0, 0.5105], ["Cu", "3a", 0, 0, 0.8178]], "relaxed_in": "r²SCAN", "starting_structure": "a calculated one from the Alexandria database"}, "ground_state": {"method": "r²SCAN", "program": "dft", "energy_above_hull_meV_per_atom": 44, "magnetic_order": "ferromagnetic", "kind_of_order_is_decided_in_this_method": false}, "notes_on_the_results": {"notes": ["The plasma frequency is 5.23 eV in the ab plane and 1.42 along c, with a root mean square of 4.35.", "The resistivity times λ is 12.5 × 10⁻¹⁶ Ω m² in the ab plane and 167 along c, with a harmonic mean of 18.1.", "The mean plasma frequency is 3.25 eV for the majority spin and 2.90 eV for the minority spin, which add in squares. In these sums the two spins have 0.14 and 0.35 states per eV and atom, with root-mean-square velocities of 8.10 and 4.59 × 10⁵ m/s. With one relaxation time, the current's spin polarisation is 11%, in favour of the majority spin.", "The remaining notes are on the crystal's structure and ground state.", "The magnetic order is undecided, since the lowest states are too close to rank with confidence."]}, "run_times": {"this_property": ["r²SCAN single point with band energies, 3 runs (4 atoms, 2,704 k-points, spin-polarised): from 23 s (bands at 98 k-points) to 39 s (bands at 320 k-points) on 16 vCPUs (AMD EPYC), summing to 91 s.", "BoltzTraP2, band interpolation and Boltzmann transport, 2 runs (4 atoms, 5 bands): 10 s (98 irreducible k-points) and 11 s (264 irreducible k-points) on 4 vCPUs (AMD EPYC).", "Together these used 26 vCPU-minutes."]}}